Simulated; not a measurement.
{"formula": "Hf3C2P", "space_group": "P6_3/mmc", "property": "optical response and colour of a metal", "method": {"name": "r²SCAN", "program": "dft", "known_error": "In our tests on 21 metals, its reflectance near 633 nm missed the measured one by 4 percentage points in the median, but by 19 to 28 in copper, TiN and AuAl₂, and in an earlier test by 38 in VN."}, "notes": ["The spectrum is that of independent particles, without local fields or spin–orbit coupling. The free electrons' damping isn't calculated, but taken as 0.1 eV. The transitions between bands are smeared by 0.1 eV, and their lifetimes, which would smooth peaks and dips, are left out.", "A reflectance is a flat surface's at normal incidence, and the colour is that of its mirror reflection in daylight. They and ε are means over polarisations. The film is free-standing and has that mean ε, and the sunlight is AM1.5G. The sphere is far smaller than the wavelength, and a value for a range is a mean over photon energy.", "The lowest plasmon is taken as the first energy at which ε₁ rises through zero with an ε₂ under 2, or under 5 if that zero is sharp. The strongest peak of energy loss can lie far higher. Over 8 eV ε₁ often grazes zero, so the plasmon can be many eV wide, and another zero could have counted. Its energy hasn't been tested against measurement."], "structure": {"cell": {"a": 3.378, "c": 17.291}, "sites": [["Hf", "2a", 0, 0, 0], ["Hf", "4f", "1/3", "2/3", 0.1477], ["C", "4f", "1/3", "2/3", 0.5786], ["P", "2b", 0, 0, 0.25]], "relaxed_in": "r²SCAN", "starting_structure": "a calculated one from the Open Quantum Materials Database"}, "values": {"unscreened_plasma_energy_of_free_electrons_eV": 4.26, "least_unscreened_plasma_energy_over_polarisations_eV": 1.78, "polarisation_of_plasmon_and_onset": "across c", "lowest_plasmon_eV": 20.43, "interband_onset_eV": null, "reflectance_percent": {"450 nm": 45, "550 nm": 55, "633 nm": 45, "650 nm": 45}, "permittivity_at_633_nm": {"ε1": 11, "ε2": 20}, "interband_ε2": {"0.5 eV": 8.7, "0.75 eV": 6.2, "1 eV": 6.1, "1.25 eV": 8.0, "1.5 eV": 14, "2 eV": 19, "3 eV": 11, "5 eV": 8.4}, "colour_CIELAB": {"L*": 77, "a*": -9, "b*": 6, "C*": 11}, "sunlight_absorbed_by_an_opaque_piece_percent": 50, "daylight_through_a_10_nm_film_percent": 20, "width_of_hyperbolic_range_eV": 0.66, "absorption_of_a_small_sphere_in_water_um2_per_um3": {"400 to 700 nm": 14, "700 to 1350 nm": 7.4}, "mean_interband_ε2_from_800_to_2500_nm": 8.1}, "ground_state": {"method": "r²SCAN", "program": "dft", "energy_above_hull_meV_per_atom": 1, "magnetic_order": "none"}, "notes_on_the_results": {"notes": ["The free electrons' plasma energy is 4.26 eV (5.1 across c and 1.8 along c). The plasmon is given for light polarised across c, where the crystal conducts best. That polarisation's ε₁ first rises through zero at 1.28 eV, but with an ε₂ of 6.4 that is too damped to count as a plasmon. The lowest zero that is sharp, or has little loss, is the plasmon at 20.43 eV.", "Up to 8 eV, the mean ε₂ of the transitions between bands has a local peak of 26 at 2.2 eV. For light polarised across c, the ε₂ of the transitions between bands is already over 1 at 0.3 eV, the lowest energy that is looked at, so no onset is given. A clear window, in which it stays under 1 just above the plasmon, is looked for only where the plasmon lies under 5 eV.", "At 633 nm, by axis, ε is 8.8 + 10i across c and 16 + 38i along c. Depending on the polarisation, it reflects 37% across c and 60% along c, a contrast of 22 points by the unrounded values.", "Between 0.5 and 5 eV, a small sphere of it in water absorbs with its most prominent peak at 1.22 eV, where its cross-section for each volume is 13 μm² per μm³ and ε is −2.3 + 6.7i for the polarisation that absorbs most. By 5 eV that cross-section has risen further, to 42. The sphere's plasmon needs ε₁ near −3.5 and a small ε₂.", "From 0.40 eV to 1.06 eV the crystal is hyperbolic: ε₁ is negative for one polarisation and positive for another, and in both larger in size than ε₂. The loss matters least at 0.44 eV, where ε is −107 + 41i across c and 9.8 + 3.7i along c. Its lower end is set by the positive ε₁, and just beyond it ε is 4.9 + 5.3i along c. Its upper end is set by the negative ε₁, and just beyond it ε is −8.3 + 8.3i across c."]}, "run_times": {"this_property": ["r²SCAN single point with independent-particle optics (12 atoms, 507 k-points, 175 bands, k·p interpolation between the k-points): 2.4 min on 4 vCPUs (AMD EPYC)."]}}